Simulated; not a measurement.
{"fragment": "SiH2CH3", "formula": "SiCH5", "covered_by": "F*, 8 in the cell, or 5.1 a nm²", "face": "IrSi(011)", "about": "Part of a network of reactions for the thermal atomic layer deposition of IrSi on itself. The slab was cut from the crystal at rev-vdW-DF2's lattice (a = 5.556, b = 3.295, c = 6.265 Å), and is 7.4 Å thick, with its lowest 50% of atoms held and Si outermost. In rev-vdW-DF2 it had the lowest surface energy, by only 1 to 3%, of 38 endings of 9 low-index faces that aren't polar, each in its smallest cell, at chemical potentials midway between those of the film's equilibria with its two neighbouring solids. In rev-vdW-DF2's tests of this slab with Cl, CO and an adatom, a finer k-mesh than the energies' moved an energy of adsorption by up to 0.03 eV (1.6%), and more held layers by 0.07 eV (4.1%), where the percentages are of those energies' mean size.", "method": "Plane-wave PAW DFT in our DFT code. rev-vdW-DF2 made the structures and vibrations, from starts that learned potentials proposed, and r²SCAN+rVV10, optB88-vdW and RPBE are single points on those structures. optB88-vdW is close kin to rev-vdW-DF2, so their agreement shows little. RPBE has no dispersion, so it binds large fragments too weakly, to the slab and to each other. A star marks what is adsorbed. Energies are electronic, with no zero-point energy unless they say so. PET-MAD ran with D3 dispersion. The slab is Ir48Si48, with its lowest 48 atoms held, in a cell of 1.57 nm² by 22.5 Å, with a dipole correction. Its k-mesh is 2×2 shifted for structures and 2×2 shifted for energies, which are extrapolated from a Gaussian smearing of 0.2 eV. Each energy had a search for lower electronic states. rev-vdW-DF2's also tested for a magnet, and the other methods have spin only where it found one. In a bond or a structure the slab's atoms are marked (s) and the layer's (l), and z is from the slab's highest atom under the layer alone. Atoms count as bonded within 1.22 times the sum of their covalent radii plus 0.1 Å, and hollows of different stacking aren't told apart. Wavenumbers are with the slab held still, so by the reduced mass the stretch of a bond to one of its atoms is too low, by up to about half where that atom is much the lighter. The layer is held still too, so the stretch of a heavy atom's bond to one of its light atoms can be several times too low. The layer's copies are spectators, and whatever the equation names is added to them. Every structure has that same count, which stay whole on the slab but are arranged anew, and its energy is taken against the layer alone, as its own search arranged it, which needn't be the lowest way. What is added can squeeze the spectators into the rest of a small cell, which can cost more than on a wide face at this coverage. Only a metal atom that is added, bare or in a complex, may bond to spectators, and not if one of its ligands is their like. Any other bond to one counts as another species, and so as another step. Whether such a layer would form, or last at a process's temperature, isn't tested here.", "the_layer_alone_in_rev-vdW-DF2": {"copies_by_their_bonds": {"F to 1 Si": 8}}, "known_errors": ["Against 9 binding energies of H, O and small molecules on Ru, Rh and Ir, derived from measurements, the mean absolute error was 0.33 eV (29% of the mean size) in rev-vdW-DF2, 0.49 (43%) in r²SCAN+rVV10, 0.33 (29%) in optB88-vdW and 0.29 (25%) in RPBE. In rev-vdW-DF2, all of them were too strong. RPBE's error is mostly that of NH₃ and two alkanes, which it binds too weakly or not at all. In rev-vdW-DF2, 7 differences between them of over 0.2 eV (0.61 on average) were 25% off, and 100% had the right sign. So rev-vdW-DF2 missed our pass mark (0.2 eV and 25%, with differences under 50% off and 85% right in sign). Trends between faces are barely tested. No measured case had a halogen, a precursor or a large ligand, or was on Mo or a compound.", "That check is of clean faces. Among spectators only two values were checked, water's binding among O on Ru and CO's barrier to burning among O on Rh (with 0.44 of a layer, against the measured 0.5), and the mean absolute error was 0.18 eV (20% of the mean size) in rev-vdW-DF2, 0.33 (37%) in r²SCAN+rVV10, 0.18 (21%) in optB88-vdW and 0.27 (30%) in RPBE. These are too few for a pass.", "A lower arrangement may exist. A fragment that is no step's reactant has seldom had such a start.", "Of 161 random states and tops on covered faces, a search twice as long from another seed found one lower by over 0.1 eV for 29 (18%), by 1.12 eV at most, and only a higher one for 25. It found one for 1 of the 2 that had none.", "In 14 random cases with no spin in the narrower cells, VASP's r²SCAN+rVV10 gave the saddles' heights over their two ends within 0.008 eV of this program's on average (1.0% of their mean size), and 0.04 eV at worst."], "search": "The learned potential PET-MAD relaxed 64 starts, and then 32 changes to the lowest. Some were set aside, as it broke up (14 starts); it bonded to a spectator (6 starts); one of the slab's atoms left its site (2 starts). Another learned potential relaxed the lowest again. DFT relaxed 2 of the proposed structures.", "reaction": "CH4(g) + SiH4(g) → SiH2CH3* + 1.5 H2(g)", "its_energy_eV": {"covered": {"rev-vdW-DF2": -1.52, "r²SCAN+rVV10": -1.76, "optB88-vdW": -1.43, "RPBE": -0.55, "range": "1.21 eV, 92% of their mean size (0.33 eV without RPBE)", "signs": "agree"}, "clean": {"rev-vdW-DF2": -1.34, "r²SCAN+rVV10": -1.58, "optB88-vdW": -1.2, "RPBE": -0.58}}, "rise_from_the_clean_face_eV": {"rev-vdW-DF2": -0.19, "r²SCAN+rVV10": -0.18, "optB88-vdW": -0.24, "RPBE": 0.02, "range": "0.26 eV, 165% of their mean size (0.06 eV without RPBE)", "signs": "too near zero to tell"}, "in_rev-vdW-DF2": {"bonded": "Si to 2 Ir; H to 1 Ir", "bonded_on_the_clean_face": "Si to 2 Ir; H to 1 Ir", "bonds_to_the_slab_Å": {"Si5–Ir(s)": [2.38, 2.5], "H6–Ir(s)": [1.69]}, "own_bonds_Å": {"C1–H2": 1.1, "C1–H3": 1.1, "C1–H4": 1.1, "C1–Si5": 1.86, "Si5–H6": 1.83, "Si5–H7": 1.49}, "bader_charge_e": 0.74, "bader_charges_e": {"C1": -0.75, "H2": 0.06, "H3": 0.03, "H4": 0.06, "Si5": 2.21, "H6": -0.26, "H7": -0.62}, "work_function_eV": {"the_layer_alone": 6.68, "with_it": 6.27}, "wavenumbers_cm-1": "73 167 191 231 246 304 406 622 670 712 756 879 893 1235 1384 1391 1795 2175 2938 3018 3028", "to_the_nearest_spectators_Å": ["H4–F(l) 2.53", "H6–F(l) 2.54", "C1–F(l) 2.96"], "structure_Å": "C1 0.00 0.00 2.35; H2 0.60 -0.53 3.10; H3 0.65 0.70 1.80; H4 -0.78 0.58 2.86; Si5 -0.87 -1.24 1.25; H6 0.09 -2.78 1.08; H7 -1.73 -2.09 2.11; Ir(s) -1.72 -0.55 -0.86; Ir(s) 0.39 -2.44 -0.54; F(l) -2.51 1.91 1.59; F(l) 1.38 -4.90 1.64; F(l) 2.61 -1.22 1.65"}, "run_times": ["a search for a fragment's layers with the learned potential PET-MAD (120 atoms): 2,787 s on 16 vCPUs (AMD EPYC).", "anneals by molecular dynamics, and relaxations with a learned potential, and not DFT (104 atoms): 129 s on one shared H100.", "relaxations with a learned potential, and not DFT, 2 runs (104 to 111 atoms): 1 to 2 s each on one shared H100.", "rev-vdW-DF2 relaxation of a slab in our DFT code, 4 runs (104 to 111 atoms): 118 to 399 s each on 16 vCPUs (AMD EPYC, Intel Xeon).", "rev-vdW-DF2 single point on a slab in our DFT code, with a search for lower electronic states, 3 runs (104 to 111 atoms): 74 to 324 s each on 16 vCPUs (AMD EPYC, Intel Xeon).", "a search for a fragment's poses with the learned potential PET-MAD (103 atoms): 279 s on 16 vCPUs (Intel Xeon).", "a search for a fragment's poses among spectators with the learned potential PET-MAD (111 atoms): 329 s on 16 vCPUs (AMD EPYC).", "r²SCAN+rVV10 single point on a slab in our DFT code, with a search for lower electronic states, 2 runs (104 to 111 atoms): 170 to 279 s each on 16 vCPUs (AMD EPYC, Intel Xeon).", "optB88-vdW single point on a slab in our DFT code, with a search for lower electronic states, 2 runs (104 to 111 atoms): 42 to 47 s each on 16 vCPUs (AMD EPYC).", "RPBE single point on a slab in our DFT code, with a search for lower electronic states, 2 runs (104 to 111 atoms): 29 to 49 s each on 16 vCPUs (AMD EPYC).", "rev-vdW-DF2 force constants of an adsorbate by finite differences in our DFT code, 2 runs (111 atoms): 470 to 844 s each on 16 vCPUs (AMD EPYC, Intel Xeon)."]}